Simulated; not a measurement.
{"formula": "Mg2Hf4CN", "space_group": "P-3m1", "property": "electric field gradients and quadrupole couplings", "method": {"name": "r²SCAN", "program": "dft", "known_error": "In our tests on 74 crystals, 83 quadrupole couplings of various elements lay typically 10% from the measured ones, and within 25% four times in five, though small ones can be far off."}, "notes": ["The gradients are for atoms at rest. Vzz is the tensor's principal value of largest size. A coupling is the size of eQVzz/h, for the isotope's tabulated quadrupole moment Q (Stone, IAEA, INDC(NDS)-0833, 2021). A site's number counts its element's sites in the structure's order.", "Spin–orbit coupling is left out, which can move the gradients at and beside Hf. In our tests it moved some heavy elements' by next to nothing, and Bi's in Bi₂Se₃ by over half."], "values": {"sites": {"Mg": {"Vzz_1e21_V_per_m2": -2.48, "asymmetry": 0.0, "isotope": "25Mg", "quadrupole_coupling_size_MHz": 11.9, "highest_NQR_line_MHz": 3.57}, "Hf1": {"Vzz_1e21_V_per_m2": 12.7, "asymmetry": 0.0, "isotope": "177Hf", "quadrupole_coupling_size_MHz": 1038, "highest_NQR_line_MHz": 222}, "Hf2": {"Vzz_1e21_V_per_m2": 16.2, "asymmetry": 0.0, "isotope": "177Hf", "quadrupole_coupling_size_MHz": 1319, "highest_NQR_line_MHz": 283}, "C": {"Vzz_1e21_V_per_m2": 0.3, "asymmetry": 0.0}, "N": {"Vzz_1e21_V_per_m2": -0.61, "asymmetry": 0.0, "Vzz_axis": "along c", "isotope": "14N", "quadrupole_coupling_size_MHz": 0.302, "highest_NQR_line_MHz": 0.227}}}, "structure": {"cell": {"a": 3.262, "c": 15.404}, "sites": [["Mg", "2d", "1/3", "2/3", 0.2526], ["Hf", "2d", "1/3", "2/3", 0.5784], ["Hf", "2d", "1/3", "2/3", 0.9198], ["C", "1a", 0, 0, 0], ["N", "1b", 0, 0, 0.5]], "relaxed_in": "r²SCAN", "starting_structure": "a calculated one from the Open Quantum Materials Database"}, "ground_state": {"method": "r²SCAN", "program": "dft", "energy_above_hull_meV_per_atom": 75, "magnetic_order": "none"}, "notes_on_the_results": {"notes": ["By Löwdin's projections, N's p orbital along the axis of Vzz holds 1.41 electrons, and the two across it 1.39 each on average. These counts move charge from anions to cations, so they compare only between sites with like neighbours, and to about 0.03 electron. In our tests an imbalance of under 0.2 electron followed the gradient poorly.", "At Mg, Hf1, Hf2 and C, a coarser mesh of k-points may change the gradient by up to a quarter, or by 0.04 × 10²¹ V/m² where it is small."]}, "run_times": {"this_property": ["r²SCAN single point with electric field gradients, 2 runs (8 atoms): 11 s (1,815 k-points) and 26 s (3,528 k-points) on 16 vCPUs (AMD EPYC).", "r²SCAN single point (8 atoms, 900 k-points): 28 s on 4 vCPUs (AMD EPYC).", "Together these used 12 vCPU-minutes."]}}